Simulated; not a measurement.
{"formula": "TaNbO4", "space_group": "C2/m", "property": "surface energy and band edges", "of": {"face": "(0 0 1)", "termination": "O, with Ta at 1.78 Å beneath it as cut"}, "method": {"name": "r²SCAN on a slab, with HSE06 for the band edges that are marked so", "program": "dft", "known_error": "In our tests on ten faces, ionisation energies were on average 0.4 eV off in HSE06 and 0.8 in r²SCAN, and up to 1.1 and 1.7 too low (MgO), and seven faces' affinities 0.3 and 0.4 eV off on average, and up to 0.9 and 1.2; the surface energy is untested."}, "notes": ["The cut isn't flat, but goes round some atoms.", "The cut breaks 7.8 Nb–O (2.12 Å) bonds per nm², for the two new faces together.", "The slab is bare and stoichiometric. A learned potential (PET-OMat) chose its cut and starting positions, from which r²SCAN relaxed it, with its middle held. A reconstruction may have been missed.", "The values leave out spin–orbit coupling."], "caution": "The crystal's structure or ground state is in some doubt; see the notes after the results.", "values": {"surface_energy_J_per_m2": 0.94, "ionisation_energy_eV": 5.41, "electron_affinity_eV": 5.13, "ionisation_energy_hse06_eV": 5.72, "electron_affinity_hse06_eV": 4.89, "gap_at_face_eV": 0.28, "tensile_surface_stress_averaged_over_directions_N_per_m": 0.5, "outer_atoms_move_out_from_slab_middle_A": {"O": -0.01}}, "structure": {"cell": {"a": 13.19, "b": 3.872, "c": 6.874, "beta": 112.17}, "sites": [["Ta", "4i", 0.1939, 0, 0.267], ["Nb", "4i", 0.088, 0, 0.6561], ["O", "4i", 0.0657, 0, 0.3334], ["O", "4i", 0.1378, 0, 0.9872], ["O", "4i", 0.2678, 0, 0.6558], ["O", "4i", 0.359, 0, 0.3294]], "relaxed_in": "r²SCAN", "starting_structure": "a calculated one from the Open Quantum Materials Database", "slab": {"atoms": 36, "thickness_A": 19.1, "surface_cell": {"a": 3.87, "b": 6.87, "gamma": 73.6}}}, "ground_state": {"method": "r²SCAN", "program": "dft", "energy_above_hull_meV_per_atom": 58, "magnetic_order": "none"}, "notes_on_the_results": {"notes": ["The remaining notes are on the crystal's structure and ground state.", "In r²SCAN, a gap as narrow as this crystal's is often half the real one, or less."]}, "run_times": {"this_property": ["The learned potential PET-OMat, first guess at the structure, which DFT may not use (12 atoms): 7 s on 4 vCPUs (Intel Xeon).", "The learned potential PET-OMat, screening and relaxations of candidate slabs, 3 runs (at most 128 atoms): from 73 s (1 face) to 7.2 min (15 faces) on 16 vCPUs (Intel Xeon), summing to 9.8 min.", "r²SCAN relaxation in a fixed cell, 3 runs (cell with vacuum): from 3 s (24 atoms, 36 k-points, 8 steps) to 5 s (48 atoms, 30 k-points, 11 steps) on one H100 GPU, summing to 14 s.", "r²SCAN relaxation in a fixed cell (36 atoms, 16 k-points, cell with vacuum, 7 steps): 20 s on 16 vCPUs (AMD EPYC).", "r²SCAN single point, 2 runs (cell with vacuum): 3 s (24 atoms, 64 k-points) and 3 s (36 atoms, 25 k-points) on one H100 GPU.", "r²SCAN single point, 2 runs (12 atoms): 21 s (250 k-points) and 44 s (384 k-points) on 4 vCPUs.", "r²SCAN single point, 2 runs: 28 s (48 atoms, 56 k-points, cell with vacuum) and 35 s (24 atoms, 616 k-points) on 16 vCPUs (AMD EPYC).", "r²SCAN relaxation in a fixed cell, 3 runs (cell with vacuum): from 28 s (36 atoms, 36 k-points, 5 steps) to 2.6 min (72 atoms, 30 k-points, 11 steps) on 16 vCPUs (AMD EPYC), summing to 3.9 min.", "r²SCAN single point, 5 runs (cell with vacuum): from 11 s (36 atoms, 9 k-points) to 1.7 min (72 atoms, 56 k-points) on 16 vCPUs (AMD EPYC), summing to 3.1 min.", "r²SCAN single point (24 atoms, 15 k-points, cell with vacuum): 20 s on 4 vCPUs (AMD EPYC).", "r²SCAN single point with band energies, 2 runs (cell with vacuum): 38 s (36 atoms, 64 k-points, bands at 32 k-points) and 51 s (60 atoms, 25 k-points, bands at 20 k-points) on 16 vCPUs (AMD EPYC).", "r²SCAN single point with band energies, 2 runs (12 atoms, bands at 1 k-point): 9 s (135 k-points) and 11 s (108 k-points) on 4 vCPUs (AMD EPYC).", "HSE06 single point with band energies (12 atoms, 108 k-points, bands at 2 k-points): 20 s on 16 vCPUs (AMD EPYC).", "HSE06 single point (12 atoms, 108 k-points): 87 s on 16 vCPUs (Intel Xeon).", "HSE06 single point, 3 runs (cell with vacuum): from 42 s (24 atoms, 15 k-points) to 2.2 min (48 atoms, 9 k-points) on 16 vCPUs (AMD EPYC), summing to 3.9 min.", "Together these used 6.9 vCPU-hours and 20 s of an H100.", "These runs were for 3 cuts of its faces together."]}}